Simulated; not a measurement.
{"formula": "C8H24FeN2Se10Sn4", "space_group": "I-4", "property": "refractive index and optical absorption", "method": {"name": "r²SCAN+rVV10 by independent particles, moved to HSE06's gap, without excitons, local fields, phonons or spin–orbit coupling", "program": "dft", "known_error": "We have no test on magnets, and in our tests on 54 other crystals with direct gaps over 1.2 eV, it missed the refractive index measured below the gap by 3% on average."}, "notes": ["HSE06 can open a false gap in a magnetic chalcogenide, pnictide or intermetallic compound of V, Cr, Fe, Co or Ni that is really a metal, or make a real gap far too wide: in one of our tests three times the measured one.", "The onsets share the error of HSE06's gap. In our tests on 44 magnetic insulators of 3d metals, HSE06 missed the measured gap, mostly an edge of absorption, by 0.7 eV on average, and was usually too wide.", "The remaining notes are on the crystal's structure and ground state.", "Without a U, the gap in r²SCAN+rVV10 of a compound with moments on an open d shell can be several times too narrow.", "r²SCAN+rVV10 can choose the wrong magnetic order, or give one to a crystal that really has none."], "caution": "Some of these results are doubtful; see the notes after them.", "values": {"refractive_index_at_long_wavelengths": 2.16, "electronic_permittivity": 4.66, "refractive_index_at_589_nm": 2.5, "refractive_index_at_589_nm_by_polarisation": {"across c": 2.54, "along c": 2.43}, "birefringence_at_long_wavelengths": 0.035, "birefringence_at_589_nm": 0.103, "abbe_number": null, "onset_of_direct_absorption_at_1_per_μm_eV": 2.06, "onset_above_band_gap_eV": 0.02, "onset_of_direct_absorption_at_10_per_μm_eV": 2.27, "direct_absorption_at_589_nm_per_μm": 2.2, "efficiency_of_an_ideal_solar_cell_0.5_μm_thick_by_direct_absorption_percent": 20.9}, "structure": {"cell": {"a": 9.816, "c": 15.344}, "sites": [["N", "2a", 0, 0, 0], ["N", "2c", 0, 0.5, 0.25], ["H", "8g", 0.0226, 0.15, 0.0963], ["H", "8g", 0.0557, 0.3624, 0.1519], ["H", "8g", 0.0527, 0.7066, 0.2354], ["H", "8g", 0.0649, 0.1384, 0.9029], ["H", "8g", 0.0944, 0.378, 0.3454], ["H", "8g", 0.1021, 0.8118, 0.0143], ["Fe", "2b", 0, 0, 0.5], ["Sn", "8g", 0.0793, 0.3097, 0.6563], ["C", "8g", 0.0324, 0.6194, 0.1934], ["C", "8g", 0.0593, 0.8906, 0.0562], ["Se", "4f", 0, 0.5, 0.5538], ["Se", "8g", 0.1153, 0.7811, 0.7489], ["Se", "8g", 0.118, 0.8165, 0.4266]], "relaxed_in": "r²SCAN+rVV10", "starting_structure": "a measured one from the Crystallography Open Database"}, "ground_state": {"method": "r²SCAN+rVV10", "program": "dft", "energy_above_hull_meV_per_atom": 79, "magnetic_order": "ferromagnetic", "kind_of_order_is_decided_in_this_method": false}, "notes_on_the_results": {"notes": ["Every transition is moved up by 1.29 eV, which makes the least direct gap 2.03 eV, as in HSE06. That is also its band gap.", "The transition across r²SCAN+rVV10's least direct gap, at Γ, is weak: its Kane energy 2|p|²/m is 0.26 eV, as a mean over polarisations (0.00 across c and 0.79 along c). The first transition at that point whose mean Kane energy is 1 eV or more lies 1.07 eV higher.", "Some polarisation reaches 1 per μm at 2.03 eV, and at 2.11 eV all of them do, a spread of 0.08 eV. By axis, it is first reached at 2.11 eV across c and 2.03 eV along c.", "Up to 9 eV, the mean ε₂, smoothed by 0.1 eV, has peaks of 1.5 at 2.3 eV, 3.3 at 4.4 eV, 5.7 at 5.7 eV and 6.3 at 7.4 eV.", "Light of 589 nm lies above the direct gap, so the index there is the real part of a complex one, which we haven't tested and which can change fast with the wavelength. The mean index doesn't rise from 656 nm to 486, where it is 2.34 and 2.23, so it has no Abbe number.", "Sunlight (AM1.5G) offers 13.8 mA/cm² above the band gap of 2.03 eV, of which a film 500 nm thick on a mirror, with no reflection at its front, absorbs 13.1. With only the radiative loss of a perfect absorber with that gap, a film's efficiency would be 20.9%. That is as uncertain as the absorption near the edge.", "The shift exceeds the gap that it corrects, so the strength of the absorption near the edge is uncertain. Where that absorption is strong, the index is uncertain too, even at long wavelengths. In a magnet one shift for all transitions is crude, and those within an ion's own shell, which colour many such crystals, are missing.", "The remaining notes are on the crystal's structure and ground state.", "The magnetic order is undecided, since the lowest states are too close to rank with confidence. The spins lie 9.8 Å or more apart and hardly couple, so they would be paramagnetic at all but the lowest temperatures."]}, "run_times": {"this_property": ["HSE06 single point with band energies (49 atoms, 16 k-points, bands at 2 k-points, spin-polarised): 1.9 min on 32 vCPUs (Intel Xeon).", "r²SCAN+rVV10 single point with independent-particle optics (49 atoms, 4×4×4 k-mesh, 310 bands, k·p interpolation between the k-points, spin-polarised): 2.3 min on 16 vCPUs (AMD EPYC).", "r²SCAN+rVV10 single point with independent-particle optics (49 atoms, 4×4×4 k-mesh, 1 k-point for the optics, 69 empty bands, spin-polarised): 2.5 min on 16 vCPUs (AMD EPYC).", "Together these used 2.3 vCPU-hours."]}}